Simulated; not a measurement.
{"formula": "Mn2Al13", "space_group": "P-1", "property": "altermagnetism and spin splitting", "method": {"name": "r²SCAN", "program": "dft", "known_error": "Its classing of a given order agreed with a second analysis for all 137 antiferromagnets in our tests, so it is as sure as the calculated order and structure."}, "notes": ["The remaining notes are on the crystal's structure and ground state.", "r²SCAN can give a metal moments that are too large, or that the real one lacks, and can choose the wrong order."], "structure": {"cell": {"a": 4.904, "b": 6.895, "c": 7.454, "alpha": 73.02, "beta": 88.75, "gamma": 76.1}, "sites": [["Mn", "2i", 0.1771, 0.3201, 0.9459], ["Al", "1a", 0, 0, 0], ["Al", "2i", 0.0292, 0.7169, 0.3533], ["Al", "2i", 0.1651, 0.3323, 0.2803], ["Al", "2i", 0.2807, 0.9121, 0.5468], ["Al", "2i", 0.3167, 0.6705, 0.9355], ["Al", "2i", 0.4018, 0.4756, 0.6631], ["Al", "2i", 0.4822, 0.9668, 0.1871]], "relaxed_in": "r²SCAN", "starting_structure": "a calculated one from the Alexandria database"}, "values": {"is_altermagnet": false, "largest_spin_moment_within_a_sphere_μB": 2.23}, "ground_state": {"method": "r²SCAN", "program": "dft", "energy_above_hull_meV_per_atom": 62, "magnetic_order": "antiferromagnetic"}, "notes_on_the_results": {"notes": ["In the calculated order, spins are parallel out to 2.98 Å, and opposed in all of the Mn–Mn pairs at 4.64 Å and in all at 4.68 Å. The real crystal's pattern can be another.", "It isn't an altermagnet, since a translation takes one spin's atoms to the other's, which makes the two spins' bands the same at every k-point. None of the orders that were searched is one."]}}